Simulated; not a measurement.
{"formula": "OsC3O3I2", "space_group": "C2/m", "property": "Mössbauer parameters", "of": {"nucleus": "189Os"}, "method": {"name": "r²SCAN+rVV10", "program": "dft", "known_error": "These runs use's own PAW data, which differ from the ground state's."}, "notes": ["The parameters are for atoms at rest. Velocities are for the γ ray of 36.2 keV. The coupling is eQVzz, for the ground level's tabulated quadrupole moment Q of +860 mb (Stone, IAEA, INDC(NDS)-0833, 2021).", "The isomer shift is against a source of ¹⁸⁹Ir, from the density at the nucleus by a straight line that is fitted to the measured shifts of 5 sites. So few sites, none of them in an alloy, make the known error itself unsure, and three of them are complex ions, which we calculated in salts of our own choice. We haven't compared this nucleus's calculated couplings with measured ones.", "Spin–orbit coupling is left out, which can move the gradients at and beside Os and I. In our tests it moved some heavy elements' by next to nothing, and Bi's in Bi₂Se₃ by over half.", "The remaining notes are on the crystal's structure and ground state.", "In a crystal of molecules, the gap in r²SCAN+rVV10 was typically 35 to 45% narrower than by G₀W₀ in our tests.", "With spin–orbit coupling a gap in r²SCAN+rVV10 is usually too narrow, so it needn't be nearer the real one than the gap without."], "values": {"sites": {"Os": {"isomer_shift_mm_per_s": 0.03, "quadrupole_coupling_mm_per_s": -7.2, "Vzz_1e21_V_per_m2": -10.1, "asymmetry": 0.31, "Vzz_axis": "at 76° to its shortest bond (to C)"}}}, "structure": {"cell": {"a": 10.949, "b": 7.734, "c": 9.567, "beta": 107.82}, "sites": [["Os", "4i", 0.07, 0, 0.2264], ["C", "4i", 0.242, 0, 0.2202], ["C", "8j", 0.0986, 0.1819, 0.365], ["O", "4i", 0.3468, 0, 0.2227], ["O", "8j", 0.1118, 0.2969, 0.4429], ["I", "4g", 0, 0.2411, 0], ["I", "4i", 0.1798, 0, 0.7617]], "relaxed_in": "r²SCAN+rVV10", "starting_structure": "a calculated one from the Materials Project"}, "ground_state": {"method": "r²SCAN+rVV10", "program": "dft", "energy_above_hull_meV_per_atom": 39, "magnetic_order": "none"}, "notes_on_the_results": {"notes": ["By Löwdin's projections in the DFT code, Os's d orbitals hold 6.81 electrons, and dxy + dx²−y² − (dxz + dyz)/2 − dz² is −0.03, with z along the axis of Vzz. These counts move charge from anions to cations, so they compare only between sites with like neighbours, and to about 0.03 electron. A positive imbalance makes Vzz more positive, but uneven p orbitals, which aren't counted, often outweigh it."]}, "run_times": {"this_property": ["r²SCAN+rVV10 single point with electric field gradients (18 atoms, 96 k-points): 17 s on 4 vCPUs (Intel Xeon).", "r²SCAN+rVV10 single point (18 atoms, 96 k-points): 18 s on 16 vCPUs (AMD EPYC).", "Together these used 5.9 vCPU-minutes."]}}